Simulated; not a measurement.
{"formula": "BaMg(SeO4)2", "space_group": "R-3", "property": "electric field gradients and quadrupole couplings", "method": {"name": "r²SCAN", "program": "dft", "known_error": "In our tests on 74 crystals, 83 quadrupole couplings of various elements lay typically 10% from the measured ones, and within 25% four times in five, though small ones can be far off."}, "notes": ["The gradients are for atoms at rest. Vzz is the tensor's principal value of largest size. A coupling is the size of eQVzz/h, for the isotope's tabulated quadrupole moment Q (Stone, IAEA, INDC(NDS)-0833, 2021). A site's number counts its element's sites in the structure's order.", "The remaining notes are on the crystal's structure and ground state.", "The gap in r²SCAN is typically 20 to 30% too narrow, by our tests."], "values": {"sites": {"Ba": {"Vzz_1e21_V_per_m2": 6.52, "asymmetry": 0.0, "isotope": "137Ba", "quadrupole_coupling_size_MHz": 37.2, "highest_NQR_line_MHz": 18.6}, "Mg": {"Vzz_1e21_V_per_m2": -0.163, "asymmetry": 0.0, "Vzz_axis": "along c", "isotope": "25Mg", "quadrupole_coupling_size_MHz": 0.786, "highest_NQR_line_MHz": 0.236}, "Se": {"Vzz_1e21_V_per_m2": -0.66, "asymmetry": 0.0}, "O1": {"Vzz_1e21_V_per_m2": 16.4, "asymmetry": 0.0, "isotope": "17O", "quadrupole_coupling_size_MHz": 10.1, "highest_NQR_line_MHz": 3.04}, "O2": {"Vzz_1e21_V_per_m2": 17.3, "asymmetry": 0.17, "isotope": "17O", "quadrupole_coupling_size_MHz": 10.7, "highest_NQR_line_MHz": 3.19}}}, "structure": {"cell": {"a": 5.044, "c": 22.519}, "sites": [["Ba", "3a", 0, 0, 0], ["Mg", "3b", 0, 0, 0.5], ["Se", "6c", 0, 0, 0.2417], ["O", "6c", 0, 0, 0.3151], ["O", "18f", 0.0129, 0.3612, 0.8882]], "relaxed_in": "r²SCAN", "starting_structure": "a calculated one from the Alexandria database"}, "ground_state": {"method": "r²SCAN", "program": "dft", "energy_above_hull_meV_per_atom": 18, "magnetic_order": "none"}, "run_times": {"this_property": ["r²SCAN single point with electric field gradients (12 atoms, 256 k-points): 23 s on 4 vCPUs (Intel Xeon)."]}}